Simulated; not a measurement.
{"formula": "YZn3Ga", "space_group": "I4mm", "property": "optical response and colour of a metal", "method": {"name": "r²SCAN", "program": "dft", "known_error": "In our tests on 21 metals, its reflectance near 633 nm missed the measured one by 4 percentage points in the median, but by 19 to 28 in copper, TiN and AuAl₂, and in an earlier test by 38 in VN."}, "notes": ["The spectrum is that of independent particles, without local fields or spin–orbit coupling. The free electrons' damping isn't calculated, but taken as 0.1 eV. The transitions between bands are smeared by 0.1 eV, and their lifetimes, which would smooth peaks and dips, are left out.", "A reflectance is a flat surface's at normal incidence, and the colour is that of its mirror reflection in daylight. They and ε are means over polarisations. The film is free-standing and has that mean ε, and the sunlight is AM1.5G. The sphere is far smaller than the wavelength, and a value for a range is a mean over photon energy. The dip is the lowest clear local minimum from 390 to 750 nm, and its place is only rough.", "The lowest plasmon is taken as the first energy at which ε₁ rises through zero with an ε₂ under 2, or under 5 if that zero is sharp. The strongest peak of energy loss can lie far higher. Over 8 eV ε₁ often grazes zero, so the plasmon can be many eV wide, and another zero could have counted. Its energy hasn't been tested against measurement."], "structure": {"cell": {"a": 4.113, "c": 10.503}, "sites": [["Y", "2a", 0, 0, 0], ["Zn", "2a", 0, 0, 0.3829], ["Zn", "4b", 0, 0.5, 0.2497], ["Ga", "2a", 0, 0, 0.6111]], "relaxed_in": "r²SCAN", "starting_structure": "a calculated one from the Alexandria database"}, "values": {"unscreened_plasma_energy_of_free_electrons_eV": 6.13, "least_unscreened_plasma_energy_over_polarisations_eV": 5.82, "polarisation_of_plasmon_and_onset": "along c", "lowest_plasmon_eV": 13.4, "interband_onset_eV": null, "reflectance_percent": {"450 nm": 49, "550 nm": 48, "633 nm": 49, "650 nm": 50}, "permittivity_at_633_nm": {"ε1": -0.2, "ε2": 15}, "dip_in_reflectance": {"wavelength_nm": 390, "reflectance_percent": 47}, "interband_ε2": {"0.5 eV": 22, "0.75 eV": 29, "1 eV": 29, "1.25 eV": 21, "1.5 eV": 15, "2 eV": 15, "3 eV": 14, "5 eV": 8.3}, "plasmonic_quality_−ε1/ε2_at_633_nm": 0.01, "colour_CIELAB": {"L*": 75, "a*": 1, "b*": 0, "C*": 1}, "sunlight_absorbed_by_an_opaque_piece_percent": 39, "daylight_through_a_10_nm_film_percent": 29, "width_of_hyperbolic_range_eV": 0.0, "absorption_of_a_small_sphere_in_water_um2_per_um3": {"400 to 700 nm": 16, "700 to 1350 nm": 6.6}, "mean_interband_ε2_from_800_to_2500_nm": 25}, "ground_state": {"method": "r²SCAN", "program": "dft", "energy_above_hull_meV_per_atom": 6, "magnetic_order": "none"}, "notes_on_the_results": {"notes": ["The free electrons' plasma energy is 6.13 eV (5.8 across c and 6.7 along c). The plasmon is given for light polarised along c, where the crystal conducts best. That polarisation's ε₁ first rises through zero at 2.71 eV, but with an ε₂ of 14 that is too damped to count as a plasmon. The lowest zero that is sharp, or has little loss, is the plasmon at 13.40 eV.", "Up to 8 eV, the mean ε₂ of the transitions between bands has local peaks of 30 at 0.7 eV and 17 at 3.4 eV. For light polarised along c, the ε₂ of the transitions between bands is already over 1 at 0.3 eV, the lowest energy that is looked at, so no onset is given. A clear window, in which it stays under 1 just above the plasmon, is looked for only where the plasmon lies under 5 eV.", "At 633 nm, by axis, ε is 0.88 + 15i across c and −2.4 + 16i along c. Depending on the polarisation, it reflects 47% across c and 53% along c, a contrast of 6 points.", "The absorption of a small sphere of it in water has no strong, clear peak between 0.5 and 5 eV, but rises to 53 μm² per μm³ by 5 eV. The sphere's plasmon needs ε₁ near −3.5 and a small ε₂.", "From 1.90 eV to 2.93 eV, ε₁ is negative for one polarisation and positive for another, and that is the widest of several such stretches. But to count as hyperbolic it has to be larger in size than ε₂ in both, and no such range is 0.05 eV wide. Within that stretch it comes nearest at 2.23 eV, where ε is 2.8 + 15i across c and −2.5 + 14i along c."]}, "run_times": {"this_property": ["r²SCAN single point with independent-particle optics (5 atoms, 800 k-points, 32 empty bands): 7.5 min on 4 vCPUs (AMD EPYC)."]}}